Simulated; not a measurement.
{"property": "core-level binding energies and their shifts (XPS)", "surface": "α-quartz SiO₂(0001) with 9.7 geminal silanols per nm²", "species": "HfI4 (hafnium tetraiodide), adsorbed whole. Its Hf is bonded to 1 O of the surface. It accepts 1 hydrogen bond.", "structure_from": "r²SCAN+rVV10 in our DFT code relaxed it, after a search with a learned potential. It's the lowest structure found in which the adsorbate stays whole, and its reactions, which may lead lower, weren't searched for. In that functional it lies at -0.95 eV from the clean slab and the free adsorbate.", "series": ["Core levels after adsorption of compounds of Hf on α-quartz SiO₂(0001) with 9.7 geminal silanols per nm², changing the ligands", "Core levels after adsorption of the compounds MI4 on α-quartz SiO₂(0001) with 9.7 geminal silanols per nm², changing the central atom M", "Core levels after adsorption of HfI4 on hydroxylated SiO₂, changing its form and face"], "slab": "The slab was cut from the bulk crystal, with five planes of Si. Its lowest layers are held at the bulk's places, and their cut bonds are capped with OH. Its top was annealed with the learned potential PET-MAD-S 1.6, and r²SCAN+rVV10 then chose among several forms. Here its cell has 35 Si, 84 O, 28 H, Hf and 4 I in all, on 1.44 nm², which makes 0.70 of the added species per nm².", "definition": "A binding energy is the energy that takes one electron out of that atom's core shell, with the other electrons relaxed and the nuclei held, as in the main line of an X-ray photoelectron spectrum (XPS). It counts from the clean face's vacuum level, with the substrate's own lines held where they are on the clean face, as spectra are aligned in practice. A measured spectrum counts from the sample's Fermi level, and so lies several eV lower, so it's the distances between the lines here, the substrate's included, that compare with one. A shift is this line less the other, so that a positive one is a higher binding energy. Its initial-state part is the change in the depth of the shell's Kohn–Sham level without a hole, and its final-state part is the rest, which is negative where the hole is better screened. Satellites, multiplets and vibrations are left out.", "method": "Plane-wave PAW DFT in VASP 6.6.1, in r²SCAN, HSE06 and PBEsol, all on that one structure, with a cutoff of 450 eV, real-space projectors, Gaussian smearing of 0.05 eV, the Γ point, and the Coulomb kernel cut off across the vacuum. The PAW files are Si_GW, O, H, Hf_sv_GW and I. Each energy is the difference of two self-consistent total energies, with and without the hole (ΔSCF). The hole is spherical and has no spin, and the rest of the core is frozen. The runs have no spin. The electron leaves the slab. Our own classical correction turns the thin slab, with a hole in every cell, into a thick solid with one hole. It treats the hole as a charge in a layered dielectric (after Komsa and Pasquarello, Phys. Rev. Lett. 110, 095505, 2013), whose permittivity is the slab's own answer to a field in r²SCAN. With a hole the bands' fillings are held, with few or no empty bands, so VASP's warnings of too few bands and of their order are expected. The energy is minimised until a step gains under 3 meV, or for at most 16 steps (twice, if those still gain over 30), in PBEsol from the ground state's orbitals, and then in each other functional from the last one's. That aims at the state which grows out of the ground state, though where the hole pulls an empty level down, electrons can drift into it. Charges are Bader's, from critic2, and count the hole's own. They're only a rough guide to a shift, since a hole makes its atom's basin swell, and the border between two atoms of one element moves easily. So a species' gain of Bader electrons overstates what the hole draws from the slab, most of all where its atom is bonded to the surface. A bond here is a distance within about 0.4 Å of the sum of two covalent radii.", "scale": "The calculation gives only differences, so each functional is made to match one measured line of each element, which no shift depends on: Hf 4f7/2 at 14.2 eV from the Fermi level in hafnium (as given by the X-Ray Data Booklet), with HSE06 made to match r²SCAN on HfCl4 gas instead; I 3d5/2 at 627.56 eV in HI gas (as given by Beach, 1985); O 1s at 539.9 eV in H2O gas (as given by Ozaki et al., 2016); Si 2p3/2 at 107.1 eV in SiH4 gas (our estimate from the 107.3 eV that Ozaki et al., 2016 give for Si 2p, which we take for the doublet's centre). ", "known_errors": "Our lab check was on OH, water and small molecules on oxides, half of them on TiO₂. r²SCAN missed 14 measured shifts between two lines of one element in one sample by 0.30 eV on average, or 11% of their mean size (HSE06 by 0.31 eV and PBEsol by 0.29 eV), and by 1.1 at most, and had the right sign in 14 of the 14 of 0.2 eV or more. It missed 4 distances between lines of unlike elements by 0.34 eV on average, or 0.16% (HSE06 by 0.26 eV and PBEsol by 0.53 eV), and by 0.5 at most. That met our own marks. It had no case like this one, with such a species on this sort of substrate, so these values' errors may be larger. A transition metal's own line in a compound is less sure: r²SCAN missed 6 measured shifts of Ti, Cr, Fe and Co between gases by 0.45 eV on average, or 18% (HSE06 by 0.30 eV). The scale of Hf is set in a metallic crystal, and carries over to other materials less well. On such scales r²SCAN's binding energies of gases were off from measurements by -0.1 to +0.1 eV for Sn, -1.2 to -0.3 eV for Ti, -1.1 to -0.3 eV for Cr, +0.3 to +0.4 eV for Fe and +0.2 to +0.9 eV for Co (at most 0.3%), and no other element was tested. A distance between such a line and another element's has that error too, and shifts between like compounds should be surer. On the molecules by which we chose the PAW files, r²SCAN's shifts differed on average from those of all-electron PySCF, whose whole core relaxes, by 0.04 eV for Hf (2%; 3 molecules; 0.25 eV in the final-state part alone), 0.05 eV for I (1%; 3 molecules; 0.32 eV in the final-state part alone), 0.03 eV for O (2%; 8 molecules; 0.05 eV in the final-state part alone) and 0.18 eV for Si (7%; 6 molecules; 0.11 eV in the final-state part alone). In tests on a few insulators and semiconductors, a line moved by 0.03 eV on average and 0.16 at most with the holes twice as far apart, at the same coverage (21 holes, in PBEsol); by 0.03 eV on average and 0.10 at most with a thicker slab (9 holes, in PBEsol); by 0.01 eV on average and 0.08 at most with a finer k-mesh (15 holes, in PBEsol); by 0.03 eV on average and 0.13 at most with a cutoff of 600 eV and exact projectors (9 holes, in r²SCAN). Between our thin slabs of one compound, the distance of the substrate's own lines from each other varies by up to about 0.4 eV (0.7 in SrTiO₃). No shift of a surface species from a free molecule was checked against measurements, and such a one also has the error of the face's vacuum level. The lines are for this coverage, and include the field of the species in the other cells. In three PBEsol tests outside metals, a quarter of the coverage moved a line by 0.14 to 0.37 eV, or 14 to 27% of the species' change to the vacuum level. A line also depends on its structure: bonds 0.02 Å shorter moved one molecule's Hf 4f by 0.22 eV.", "substrate": {"about": "Its own lines are of a hole on one atom near the clean slab's middle, which is only 5 Å under its outermost atoms, moved by their initial-state shifts to the mean of that element's atoms there.", "binding_energy_eV": {"Si 2p3/2": {"r²SCAN": 108.69, "HSE06": 108.74, "PBEsol": 108.44}, "O 1s": {"r²SCAN": 538.0, "HSE06": 537.98, "PBEsol": 537.98}}, "electronic_permittivity_in_the_slab's_middle_in_r²SCAN": 2.4, "change_of_the_vacuum_level_from_the_clean_face's_in_r²SCAN_eV": 0.43}, "lines": [{"line": "Hf 4f7/2", "atom": "Hf1", "which_is": "Hf in HfI4, bonded to 4 I, and to O of the surface", "atoms_like_it_with_itself": 1, "bond_lengths_ang": {"I": [2.69, 2.71, 2.71, 2.72], "surface O": [2.35]}, "height_over_the_clean_face's_outermost_heavy_atom_ang": 2.6, "binding_energy_eV": {"r²SCAN": 22.6, "HSE06": 22.66, "PBEsol": 22.23}, "shifts": [{"from": "free HfI4's Hf bonded to 4 I", "eV": {"r²SCAN": -0.69, "HSE06": -0.68, "PBEsol": -0.72}, "initial-state_part_in_r²SCAN_eV": -0.06, "final-state_part_in_r²SCAN_eV": -0.63}], "in_r²SCAN": {"bader_charge_without_and_with_the_hole_e": [2.05, 1.81], "species'_gain_of_bader_electrons_with_the_hole": 0.12, "correction_for_the_hole's_images_already_included_eV": 2.71}}, {"line": "I 3d5/2", "atom": "I2", "which_is": "I in HfI4, bonded to Hf", "atoms_like_it_with_itself": 4, "bond_lengths_ang": {"Hf": [2.71]}, "height_over_the_clean_face's_outermost_heavy_atom_ang": 2.4, "binding_energy_eV": {"r²SCAN": 625.16, "HSE06": 625.2, "PBEsol": 625.18}, "shifts": [{"from": "free HfI4's I bonded to Hf", "eV": {"r²SCAN": -1.13, "HSE06": -1.15, "PBEsol": -1.14}, "initial-state_part_in_r²SCAN_eV": -0.47, "final-state_part_in_r²SCAN_eV": -0.66}], "in_r²SCAN": {"bader_charge_without_and_with_the_hole_e": [-0.49, 0.14], "species'_gain_of_bader_electrons_with_the_hole": 0.09, "range_of_the_like_atoms'_initial-state_shifts_from_this_one_eV": [-0.21, 0.23], "correction_for_the_hole's_images_already_included_eV": 2.68}}, {"line": "O 1s", "atom": "O3", "which_is": "surface O bonded to H and Si, and to Hf of the species", "atoms_like_it_with_itself": 1, "bond_lengths_ang": {"H": [0.99], "Si": [1.68], "species Hf": [2.35]}, "hydrogen_bonds": ["donated to O, 1.89 Å from the H"], "height_over_the_clean_face's_outermost_heavy_atom_ang": 0.2, "binding_energy_eV": {"r²SCAN": 538.81, "HSE06": 538.82, "PBEsol": 538.69}, "shifts": [{"from": "the substrate's own line", "eV": {"r²SCAN": 0.8, "HSE06": 0.84, "PBEsol": 0.71}, "initial-state_part_in_r²SCAN_eV": 1.06, "final-state_part_in_r²SCAN_eV": -0.26}], "in_r²SCAN": {"bader_charge_without_and_with_the_hole_e": [-1.51, -0.94], "correction_for_the_hole's_images_already_included_eV": 2.55}}], "agreement_of_the_functionals": {"shifts_whose_sign_they_agree_on": 3, "shifts_whose_sign_they_disagree_on": 0, "their_mean_span": "0.06 eV, or 7% of the shifts' mean size"}, "clean_face's_top_atoms'_binding_energies_in_r²SCAN_eV": ["O bonded to H and Si, 0.3 Å deep: 538.32", "O bonded to 2 Si, 1.5 Å deep: 538.17", "O bonded to 2 Si, 2.3 Å deep: 538.12"], "structure": {"about": "In Å, with z along the outward normal. The atoms with lines are numbered, and the rest of the species and the slab's nearest atoms follow.", "cell_ang": [[12.878, 0.0, 0.0], [-6.439, 11.153, 0.0], [0.0, 0.0, 25.0]], "atoms": ["Hf1 0.00 0.00 0.00", "I2 -0.95 -2.53 -0.20", "O3 -0.07 -0.05 -2.35", "I 0.06 0.07 2.69", "I -1.71 2.09 -0.31", "I 2.61 0.62 -0.37", "H -1.03 -0.08 -2.61", "Si 0.93 -0.69 -3.54", "H 0.15 2.47 -2.20", "O -0.05 -0.92 -4.81", "O 1.73 -1.96 -2.95", "O 2.10 0.31 -4.02", "O -2.87 -0.29 -2.93", "H 1.31 -2.80 -2.68", "O 0.68 2.95 -2.86", "H 3.70 -1.49 -2.51", "H 4.98 0.47 -2.64", "H 0.00 -4.69 -2.53", "H 2.78 3.27 -2.46", "H -3.29 -1.15 -2.70", "O -2.41 1.90 -4.07", "O 4.65 -1.29 -2.55"]}, "run_times": ["the ground state of a slab in VASP, in PBEsol and then r²SCAN and then HSE06, with its answer to a field (152 atoms): 2,341 s on 16 vCPUs (Intel Xeon).", "a core hole of a slab in VASP, in PBEsol and then r²SCAN and then HSE06, 3 runs (152 atoms): 1,072 to 2,416 s each on 16 vCPUs (AMD EPYC)."]}